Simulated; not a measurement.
{"formula": "La2Rh4GeSb3", "space_group": "P-4m2", "property": "magnetic ground state among collinear orders", "method": {"name": "r²SCAN", "program": "dft", "known_error": "On metals with no moment on V to Ni or in an f shell in our tests, it told rightly whether a magnet has a net moment or is an antiferromagnet in 4 of 7, gave moments to 7 of 18 that have no magnetic order, and made weak magnets' moments several times too large. Its competing phases and elements may have used any of our builds. Put on one zero, their energies agreed within 0.13 meV per atom in nine of ten, but about one magnetic run in fifty ended in another state."}, "notes": ["The moments are spins alone, and a site's is that within a sphere whose radius is about 0.4 of its atom's shortest bond.", "A label such as Rh1 counts that element's sites, in the structure's order.", "The values with spin–orbit coupling rest on a further run, with no atom moved and the spins started along c. All the others leave it out.", "The polarisation is averaged over about 0.1 eV.", "The magnetic orders were compared without spin–orbit coupling, which is strong on Rh, and can change which is lowest."], "caution": "Some of these results are doubtful; see the notes after them.", "structure": {"cell": {"a": 4.486, "c": 10.439}, "sites": [["La", "2g", 0, 0.5, 0.2578], ["Rh", "1a", 0, 0, 0], ["Rh", "1b", 0.5, 0.5, 0], ["Rh", "2g", 0, 0.5, 0.6172], ["Ge", "1c", 0.5, 0.5, 0.5], ["Sb", "1d", 0, 0, 0.5], ["Sb", "2g", 0, 0.5, 0.8659]], "relaxed_in": "r²SCAN", "starting_structure": "a calculated one from the Alexandria database"}, "values": {"magnetic_order": "ferromagnetic", "kind_of_order_is_decided_in_this_method": false, "net_moment_μB_per_formula_unit": 0.73, "magnetisation_T": 0.041, "site_moments_μB": {"Rh1": 0.34, "Rh2": 0.34}, "spin_polarisation_at_fermi_level_percent": 14, "with_spin_orbit": {"sizes_of_spin_moments_μB": {"Rh": {"from": 0.0, "to": 0.31}}, "net_spin_moment_μB_per_formula_unit": 0.65}, "without_it_on_the_same_k_points": {"sizes_of_spin_moments_μB": {"Rh": {"from": 0.0, "to": 0.32}}, "net_spin_moment_μB_per_formula_unit": 0.68}, "list_of_orders": [{"order": "spins opposed in none of the Rh1–Rh2 pairs at 3.17 Å and all of the Rh1–Rh1 pairs at 10.44 Å", "energy_meV_per_magnetic_atom": -0.1}, {"order": "parallel spins", "energy_meV_per_magnetic_atom": 0}, {"order": "spins opposed in half of the Rh1–Rh2 pairs at 3.17 Å and none of the Rh1–Rh1 pairs at 10.44 Å (0.2 μB on Rh)", "energy_meV_per_magnetic_atom": 10.4}]}, "ground_state": {"method": "r²SCAN", "program": "dft", "energy_above_hull_meV_per_atom": 13}, "notes_on_the_results": {"notes": ["By their coarse meshes of k-points, the list's energies can be several meV off.", "The magnetic order is undecided, since the lowest states are too close to rank with confidence. One of them has opposed spins and no net moment, and the values are for another. DFT often gives a metal weak moments that the real one lacks, so this one's may not be real.", "This is the lowest state found from 11 collinear starts. The list's distances and energies, per magnetic atom, are from rougher runs with fewer k-points, on the structure relaxed from parallel spins. With the full k-points, and relaxed only where that promised a gain, the best other state lies 0.5 meV per magnetic atom higher. The list leaves out further states, from +10.4 up. The atoms that count as magnetic here are half of the Rh."]}}